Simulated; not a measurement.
{"formula": "ScZrZn2", "space_group": "P4/mmm", "property": "magnetic ground state among collinear orders", "method": {"name": "r²SCAN", "program": "dft", "known_error": "On metals with no moment on V to Ni or in an f shell in our tests, it told rightly whether a magnet has a net moment or is an antiferromagnet in 4 of 7, gave moments to 7 of 18 that have no magnetic order, and made weak magnets' moments several times too large. Its competing phases and elements may have used any of our builds. Put on one zero, their energies agreed within 0.13 meV per atom in nine of ten, but about one magnetic run in fifty ended in another state."}, "notes": ["The moments are spins alone, and a site's is that within a sphere whose radius is about 0.4 of its atom's shortest bond."], "caution": "Some of these results are doubtful; see the notes after them.", "values": {"magnetic_order": "ferromagnetic", "kind_of_order_is_decided_in_this_method": false, "net_moment_μB_per_formula_unit": 0.45, "magnetisation_T": 0.071, "site_moments_μB": {"Sc": 0.05, "Zr": 0.23}, "spin_polarisation_at_fermi_level_percent": -39, "list_of_orders": [{"order": "parallel spins", "energy_meV_per_magnetic_atom": 0}, {"order": "spins opposed in half of the Zr–Zr pairs at 3.29 Å", "energy_meV_per_magnetic_atom": 0.4}, {"order": "no moments", "energy_meV_per_magnetic_atom": 10.9}]}, "structure": {"cell": {"a": 3.295, "c": 6.776}, "sites": [["Sc", "1a", 0, 0, 0], ["Zr", "1b", 0, 0, 0.5], ["Zn", "2h", 0.5, 0.5, 0.243]], "relaxed_in": "r²SCAN", "starting_structure": "a calculated one from the Alexandria database"}, "ground_state": {"method": "r²SCAN", "program": "dft", "energy_above_hull_meV_per_atom": 7}, "notes_on_the_results": {"notes": ["By their coarse meshes of k-points, the list's energies can be several meV off.", "The polarisation is averaged over about 0.1 eV, and is negative since it favours the minority spin.", "The magnetic order is undecided, since the lowest states are too close to rank with confidence. One of them has opposed spins and no net moment, and the values are for another. DFT often gives a metal weak moments that the real one lacks, so this one's may not be real.", "This is the lowest state found from eight collinear starts. The list's distances and energies, per Zr, are from rougher runs with fewer k-points, on the structure relaxed from parallel spins. With the two compared states relaxed and with the full k-points, the best other state lies 0.3 meV per Zr higher."]}}